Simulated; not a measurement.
{"formula": "RbSc(SeO3)2", "space_group": "P6_3mc", "property": "the gap and the moments in a hybrid functional", "method": {"name": "a hybrid functional, starting from the crystal as relaxed in r²SCAN", "program": "dft", "settings": {"hybrid": "PBE0"}, "run_in": "PBE0", "as_run": ["The DFT code calculated the crystal as relaxed in r²SCAN, with no atom moved, in PBE0, which has 25% exact exchange at every range, with the rest of exchange and correlation from PBE."], "in_general": "Bands and any moments are made self-consistent in the hybrid from the ground state's magnetic order, with atoms held and without spin–orbit coupling. The less a crystal screens, the more exact exchange it needs. In our tests against 125 nonmagnetic solids' measured gaps, HSE06 was mostly nearer where PBE0 gave under 5 eV, which averaged 0.5 too wide. PBE0 was nearer above. Beyond 6.5 eV both fell short. The DFT code gives the levels and the moments, and our own scripts find the band edges among them."}, "notes": ["The DFT code calculated the crystal as relaxed in r²SCAN, with no atom moved, in PBE0, which has 25% exact exchange at every range, with the rest of exchange and correlation from PBE."], "structure": {"cell": {"a": 5.622, "c": 12.263}, "sites": [["Rb", "2b", "1/3", "2/3", 0], ["Sc", "2b", "1/3", "2/3", 0.3092], ["Se", "2a", 0, 0, 0.3441], ["Se", "2b", "1/3", "2/3", 0.6527], ["O", "6c", 0.1559, 0.8441, 0.4084], ["O", "6c", 0.4904, 0.5096, 0.7119]], "relaxed_in": "r²SCAN", "starting_structure": "a measured one from the Crystallography Open Database"}, "values": {"band_gap_by_PBE0_in_eV": 6.69}, "notes_on_the_results": {"notes": ["Band gap (PBE0): 6.69 eV, indirect, from a point near k = (0.12, 0, 0) to M. The least direct gap is 6.72 eV, at Γ. r²SCAN's own gap is 4.72 eV, from a point near k = (0.12, 0, 0) to Γ, and its least direct gap is 4.73 eV. Here k is in the reciprocal axes of the conventional cell."]}, "run_times": {"this_calculation": ["PBE0 single point with band energies (20 atoms, 32 k-points, bands at 3 k-points): 45 s on 16 vCPUs (AMD EPYC)."]}}